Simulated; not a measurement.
{"formula": "Sc5MgAu6", "space_group": "Immm", "property": "Bader charges", "method": {"name": "r²SCAN, with Bader's analysis of the density", "program": "our DFT code", "known_error": "In our tests on over 100 crystals, our DFT code's and VASP's mean charges of an element differed by 0.01 e in the median, and by about 0.3 e at most, in perchlorates, where our DFT code's match a calculation with all the electrons."}, "notes": ["Sites are numbered by element in the order of the structure's list, and are given only where an element's atoms differ by 0.05 e or more.", "A Bader charge is not an oxidation state: in a salt it's usually smaller, and in an alloy it also counts how the atoms share the space.", "Our own script averages the atoms' charges, and gives any maximum of the density on a bond between two like atoms of a non-metal or metalloid to those atoms.", "Electrons between the atoms, as in an electride, count as an atom's unless the density has a maximum there.", "The values leave out spin–orbit coupling."], "values": {"mean_charges_e": {"Sc": 1.66, "Mg": 1.57, "Au": -1.65}, "charges_of_unlike_sites_e": {"Au1": -1.72, "Au2": -1.62}, "mean_basin_volumes_Å3": {"Sc": 10.8, "Mg": 6.4, "Au": 28.2}}, "structure": {"cell": {"a": 4.747, "b": 6.784, "c": 14.259}, "sites": [["Sc", "2a", 0, 0, 0], ["Sc", "4i", 0, 0, 0.3388], ["Sc", "4j", 0.5, 0, 0.168], ["Mg", "2d", 0.5, 0, 0.5], ["Au", "4h", 0, 0.259, 0.5], ["Au", "8l", 0, 0.2413, 0.1721]], "relaxed_in": "r²SCAN", "starting_structure": "a calculated one from the Alexandria database"}, "ground_state": {"method": "r²SCAN", "program": "our DFT code", "energy_above_hull_meV_per_atom": 7, "magnetic_order": "none"}, "run_times": {"this_property": ["Our DFT code, r²SCAN single point with Bader charges (12 atoms, 432 k-points): 15 s on 16 vCPUs (AMD EPYC)."]}}